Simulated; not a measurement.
{"formula": "Ca2PdAu3Ga4", "space_group": "P-4m2", "property": "plasma frequency and Fermi velocity", "method": {"name": "r²SCAN", "program": "The DFT code and BoltzTraP2 26.3.1", "known_error": "In our tests on 28 metals, its plasma frequencies missed the measured ones by 13% in the median and were mostly too high, most of all in the magnets Fe and FeSn, at 1.7 and 2.6 times the measured."}, "notes": ["BoltzTraP2 interpolated the bands from 252 irreducible k-points. The sums over the Fermi surface are at 300 K, without spin–orbit coupling. The plasma frequency is Drude's, unscreened. All electrons are taken to have one mean free path λ, which isn't calculated. Correlations that make electrons heavier are left out."], "values": {"plasma_frequency_eV": 5.16, "rms_fermi_velocity_1e5_m_per_s": 7.23, "resistivity_times_mean_free_path_1e-16_ohm_m2": 14.0, "lowest_plasma_frequency_eV": 2.48, "highest_plasma_frequency_eV": 6.07, "resistivity_times_mean_free_path_along_best_axis_1e-16_ohm_m2": 10.2, "resistivity_times_mean_free_path_along_worst_axis_1e-16_ohm_m2": 56.6}, "structure": {"cell": {"a": 4.274, "c": 10.84}, "sites": [["Ca", "2g", 0, 0.5, 0.2488], ["Pd", "1a", 0, 0, 0], ["Au", "1b", 0.5, 0.5, 0], ["Au", "2g", 0, 0.5, 0.6398], ["Ga", "1c", 0.5, 0.5, 0.5], ["Ga", "1d", 0, 0, 0.5], ["Ga", "2g", 0, 0.5, 0.8725]], "relaxed_in": "r²SCAN", "starting_structure": "a calculated one from the Alexandria database"}, "ground_state": {"method": "r²SCAN", "program": "dft", "energy_above_hull_meV_per_atom": 13, "magnetic_order": "none"}, "notes_on_the_results": {"notes": ["The plasma frequency is 6.07 eV in the ab plane and 2.48 along c, with a root mean square of 5.16. On their own k-mesh, these sums have 0.39 states per eV and atom at the Fermi level.", "The resistivity times λ is 10.2 × 10⁻¹⁶ Ω m² in the ab plane and 56.6 along c, with a harmonic mean of 14.0."]}, "run_times": {"this_property": ["r²SCAN single point with band energies (10 atoms, 256 k-points, bands at 50 k-points): 36 s on 4 vCPUs (AMD EPYC).", "r²SCAN single point with band energies, 4 runs (10 atoms, 256 k-points): from 18 s (bands at 112 k-points) to 47 s (bands at 320 k-points) on 16 vCPUs, summing to 2.0 min.", "BoltzTraP2, band interpolation and Boltzmann transport, 3 runs (10 atoms): from 5 s (8 bands, 50 irreducible k-points) to 8 s (10 bands, 252 irreducible k-points) on 4 vCPUs (Intel Xeon), summing to 19 s.", "Together these used 36 vCPU-minutes."]}}